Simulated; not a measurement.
{"formula": "BaAg4Te3", "space_group": "P4/mmm", "property": "spin–orbit splittings at the band edges", "method": {"name": "r²SCAN with spin–orbit coupling", "program": "dft", "known_error": "In our tests on 11 semiconductors with no atom heavier than tellurium, r²SCAN's split-off energies were typically 5% under the measured ones (in Carrier and Wei, arXiv:cond-mat/0403409), while its gaps are usually too narrow, and its spin splittings have had only one test against measurement (Sakano et al., arXiv:1205.3005)."}, "notes": ["The bands, and so the gap, were made self-consistent with spin–orbit coupling, with no atom moved.", "The crystal has an inversion, which with time reversal keeps every level twofold, so no band's spins are split.", "The remaining notes are on the crystal's structure and ground state.", "r²SCAN+rVV10 puts Cu's and Ag's filled d levels too high, so such a compound's gap is typically 0.6 to 1.1 eV too narrow, and can close.", "With spin–orbit coupling a gap in r²SCAN+rVV10 is usually too narrow, so it needn't be nearer the real one than the gap without."], "values": {"r²SCAN_gap_without_the_coupling_eV": 0.5, "r²SCAN_gap_with_the_coupling_eV": 0.33, "valence_top_at": "Γ", "conduction_bottom_at": "X", "valence_spin_splitting_meV": 0, "valence_spin_splitting_coefficient_α_eV_Å": 0, "conduction_spin_splitting_meV": 0, "conduction_spin_splitting_coefficient_α_eV_Å": 0}, "structure": {"cell": {"a": 4.399, "c": 11.216}, "sites": [["Ag", "4i", 0, 0.5, 0.3331], ["Ba", "1a", 0, 0, 0], ["Te", "1b", 0, 0, 0.5], ["Te", "2h", 0.5, 0.5, 0.1671]], "relaxed_in": "r²SCAN+rVV10", "starting_structure": "a calculated one from the Alexandria database"}, "ground_state": {"method": "r²SCAN+rVV10", "program": "dft", "energy_above_hull_meV_per_atom": 47, "magnetic_order": "none"}, "notes_on_the_results": {"notes": ["Without the coupling, neither edge is a threefold level that lies clear of the other bands, so no split-off energy is given."]}, "run_times": {"this_property": ["r²SCAN single point, 2 runs (8 atoms): 6 s (50 k-points) and 11 s (196 k-points) on 4 vCPUs (AMD EPYC).", "r²SCAN single point with band energies, 4 runs (8 atoms, 100 k-points): from 8 s (bands at 6 k-points) to 19 s (bands at 74 k-points) on 4 vCPUs (AMD EPYC), summing to 50 s.", "r²SCAN+SOC single point with band energies (8 atoms, 72 k-points, with a search for the band edges over many further k-points): 16 s on 16 vCPUs (AMD EPYC).", "Together these used 8.7 vCPU-minutes."]}}